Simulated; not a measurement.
{"series": "Ions by the loss of Cl from GaCl₃₋ₙBrₙ, in the gas", "what_changes": "the number of Cl ligands that Br replaces, n", "about": "These values are gathered from the members' own records, and the series may have further members that aren't given here. A pair of members is compared in the methods that have both. The methods disagree on it if two put it in opposite orders, each by more than any stated margin, and it's otherwise too close to tell if one is within that margin. Signs are counted likewise. A percentage is null where the mean size is within the margin. Agreement between methods doesn't show that they're right.", "quantities": [{"quantity": "the threshold at 0 K of dissociative attachment, with the electron on what is lost, in eV", "methods_and_checks": ["A threshold is the least energy that an electron has to bring for the parts at rest, with no barrier or resonance calculated, and a negative one means that the step gives out energy. Single points in PySCF, in a triple-zeta basis with diffuse functions (quadruple zeta for CCSD(T)), on ωB97X-D3(BJ) structures, with a shared spin–orbit shift and, unless the value is vertical, zero-point energy. A member may never have been made. Each ion has the lowest form that any start reached. Other isomers weren't searched for, and may lie lower. Thresholds of attachment aren't checked against measurements."], "members": [{"member": "e⁻ + GaCl2Br → GaClBr + Cl⁻", "ωB97M-V": 0.48, "PBE0-D3(BJ)": 0.49, "r²SCAN-D4": 0.46, "B2GP-PLYP-D3(BJ)": 0.54, "CCSD(T)": 0.6}, {"member": "e⁻ + GaClBr2 → GaBr2 + Cl⁻", "ωB97M-V": 0.45, "PBE0-D3(BJ)": 0.46, "r²SCAN-D4": 0.43, "B2GP-PLYP-D3(BJ)": 0.51, "CCSD(T)": 0.56}], "agreement": {"margin": 0.05, "all methods": {"on_each_member's_sign": {"agree": 2, "disagree": 0}, "on_each_pair's_order": {"agree": 0, "disagree": 0, "too_close_to_tell": 1}}, "PBE0-D3(BJ) against ωB97M-V": {"on_each_member's_sign": {"agree": 2, "disagree": 0}, "on_each_pair's_order": {"agree": 0, "disagree": 0, "too_close_to_tell": 1}, "mean_difference": 0.01, "mean_absolute_difference_as_percent_of_the_mean_size": 2.2, "mean_absolute_difference_in_changes_between_members_as_percent_of_their_mean_size": null}, "r²SCAN-D4 against ωB97M-V": {"on_each_member's_sign": {"agree": 2, "disagree": 0}, "on_each_pair's_order": {"agree": 0, "disagree": 0, "too_close_to_tell": 1}, "mean_difference": -0.02, "mean_absolute_difference_as_percent_of_the_mean_size": 4.3, "mean_absolute_difference_in_changes_between_members_as_percent_of_their_mean_size": null}, "B2GP-PLYP-D3(BJ) against ωB97M-V": {"on_each_member's_sign": {"agree": 2, "disagree": 0}, "on_each_pair's_order": {"agree": 0, "disagree": 0, "too_close_to_tell": 1}, "mean_difference": 0.06, "mean_absolute_difference_as_percent_of_the_mean_size": 12.9, "mean_absolute_difference_in_changes_between_members_as_percent_of_their_mean_size": null}, "CCSD(T) against ωB97M-V": {"on_each_member's_sign": {"agree": 2, "disagree": 0}, "on_each_pair's_order": {"agree": 0, "disagree": 0, "too_close_to_tell": 1}, "mean_difference": 0.115, "mean_absolute_difference_as_percent_of_the_mean_size": 24.7, "mean_absolute_difference_in_changes_between_members_as_percent_of_their_mean_size": null}}}, {"quantity": "the threshold at 0 K of dissociative ionisation, in eV", "methods_and_checks": ["A threshold is the least energy that an electron has to bring for the parts at rest, with no barrier or resonance calculated, and a negative one means that the step gives out energy. Single points in PySCF, in a triple-zeta basis with diffuse functions (quadruple zeta for CCSD(T)), on ωB97X-D3(BJ) structures, with a shared spin–orbit shift and, unless the value is vertical, zero-point energy. A member may never have been made. Each ion has the lowest form that any start reached. Other isomers weren't searched for, and may lie lower. The check that follows covers only the members that are marked as within it. On 16 measured thresholds of dissociative ionisation (of halomethanes, three hydrides and three carbonyls), ωB97M-V is off by a mean of 0.25 eV (2.1%), which passes the limit of 3% that was set beforehand, as do its trends."], "members": [{"member": "e⁻ + GaCl2Br → GaClBr⁺ + Cl + 2 e⁻", "ωB97M-V": 12.04, "PBE0-D3(BJ)": 12.02, "r²SCAN-D4": 12.13, "B2GP-PLYP-D3(BJ)": 11.99, "CCSD(T)": 12.07}, {"member": "e⁻ + GaClBr2 → GaBr2⁺ + Cl + 2 e⁻", "ωB97M-V": 11.86, "PBE0-D3(BJ)": 11.84, "r²SCAN-D4": 11.94, "B2GP-PLYP-D3(BJ)": 11.8, "CCSD(T)": 11.88}], "agreement": {"margin": 0.05, "all methods": {"on_each_member's_sign": {"agree": 2, "disagree": 0}, "on_each_pair's_order": {"agree": 1, "disagree": 0}}, "PBE0-D3(BJ) against ωB97M-V": {"on_each_member's_sign": {"agree": 2, "disagree": 0}, "on_each_pair's_order": {"agree": 1, "disagree": 0}, "mean_difference": -0.02, "mean_absolute_difference_as_percent_of_the_mean_size": 0.2, "mean_absolute_difference_in_changes_between_members_as_percent_of_their_mean_size": 0.0}, "r²SCAN-D4 against ωB97M-V": {"on_each_member's_sign": {"agree": 2, "disagree": 0}, "on_each_pair's_order": {"agree": 1, "disagree": 0}, "mean_difference": 0.085, "mean_absolute_difference_as_percent_of_the_mean_size": 0.7, "mean_absolute_difference_in_changes_between_members_as_percent_of_their_mean_size": 5.6}, "B2GP-PLYP-D3(BJ) against ωB97M-V": {"on_each_member's_sign": {"agree": 2, "disagree": 0}, "on_each_pair's_order": {"agree": 1, "disagree": 0}, "mean_difference": -0.055, "mean_absolute_difference_as_percent_of_the_mean_size": 0.5, "mean_absolute_difference_in_changes_between_members_as_percent_of_their_mean_size": 5.6}, "CCSD(T) against ωB97M-V": {"on_each_member's_sign": {"agree": 2, "disagree": 0}, "on_each_pair's_order": {"agree": 1, "disagree": 0}, "mean_difference": 0.025, "mean_absolute_difference_as_percent_of_the_mean_size": 0.2, "mean_absolute_difference_in_changes_between_members_as_percent_of_their_mean_size": 5.6}}}, {"quantity": "the threshold at 0 K of dissociative attachment, with the electron on what remains, in eV", "methods_and_checks": ["A threshold is the least energy that an electron has to bring for the parts at rest, with no barrier or resonance calculated, and a negative one means that the step gives out energy. Single points in PySCF, in a triple-zeta basis with diffuse functions (quadruple zeta for CCSD(T)), on ωB97X-D3(BJ) structures, with a shared spin–orbit shift and, unless the value is vertical, zero-point energy. A member may never have been made. Each ion has the lowest form that any start reached. Other isomers weren't searched for, and may lie lower. Thresholds of attachment aren't checked against measurements."], "members": [{"member": "e⁻ + GaCl2Br → GaClBr⁻ + Cl", "ωB97M-V": 0.93, "PBE0-D3(BJ)": 1.01, "r²SCAN-D4": 1.06, "B2GP-PLYP-D3(BJ)": 1.0, "CCSD(T)": 0.99}, {"member": "e⁻ + GaClBr2 → GaBr2⁻ + Cl", "ωB97M-V": 0.87, "PBE0-D3(BJ)": 0.95, "r²SCAN-D4": 1.0, "B2GP-PLYP-D3(BJ)": 0.94, "CCSD(T)": 0.92}], "agreement": {"margin": 0.05, "all methods": {"on_each_member's_sign": {"agree": 2, "disagree": 0}, "on_each_pair's_order": {"agree": 1, "disagree": 0}}, "PBE0-D3(BJ) against ωB97M-V": {"on_each_member's_sign": {"agree": 2, "disagree": 0}, "on_each_pair's_order": {"agree": 1, "disagree": 0}, "mean_difference": 0.08, "mean_absolute_difference_as_percent_of_the_mean_size": 8.9, "mean_absolute_difference_in_changes_between_members_as_percent_of_their_mean_size": 0.0}, "r²SCAN-D4 against ωB97M-V": {"on_each_member's_sign": {"agree": 2, "disagree": 0}, "on_each_pair's_order": {"agree": 1, "disagree": 0}, "mean_difference": 0.13, "mean_absolute_difference_as_percent_of_the_mean_size": 14.4, "mean_absolute_difference_in_changes_between_members_as_percent_of_their_mean_size": 0.0}, "B2GP-PLYP-D3(BJ) against ωB97M-V": {"on_each_member's_sign": {"agree": 2, "disagree": 0}, "on_each_pair's_order": {"agree": 1, "disagree": 0}, "mean_difference": 0.07, "mean_absolute_difference_as_percent_of_the_mean_size": 7.8, "mean_absolute_difference_in_changes_between_members_as_percent_of_their_mean_size": 0.0}, "CCSD(T) against ωB97M-V": {"on_each_member's_sign": {"agree": 2, "disagree": 0}, "on_each_pair's_order": {"agree": 1, "disagree": 0}, "mean_difference": 0.055, "mean_absolute_difference_as_percent_of_the_mean_size": 6.1, "mean_absolute_difference_in_changes_between_members_as_percent_of_their_mean_size": 16.7}}}]}